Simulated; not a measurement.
{"formula": "ZnCr2S4", "space_group": "Fd-3m", "property": "relaxed structure and ground state", "method": {"name": "r²SCAN0", "program": "dft", "in_general": "The crystal is relaxed with density functional theory in a plane-wave PAW code, using r²SCAN0, a hybrid of r²SCAN with a quarter of exact exchange, with spin. DFT starts from a learned potential's guess (PET-MAD or PET-OMat) where that lies near the starting structure, and from the starting structure too where the guess goes far. A few collinear magnetic orders are tried wherever a moment survives, and the relaxation keeps the starting symmetry unless such an order lowers it. All this is at 0 K, for perfectly ordered crystals, without zero-point energy, spin–orbit coupling, a Hubbard U or long-range dispersion forces. Here r²SCAN relaxes each crystal first and searches its magnetic orders. r²SCAN0 then relaxes it again on a coarser k-mesh, and its energy is corrected to the usual mesh by the change that r²SCAN shows between the two. In HSE06, where we tested it, that leaves an error of about 2 meV per atom in an insulator, and up to 20 in a metal. Where both functionals give a crystal no moments and a gap of over 0.15 eV, and r²SCAN shows that the coarser mesh displaces its structure, that is corrected in the same way."}, "caution": "Some of these results are doubtful; see the notes after them.", "structure": {"origin_choice": 2, "cell": {"a": 10.004}, "sites": [["Zn", "8a", 0.125, 0.125, 0.125], ["Cr", "16d", 0.5, 0.5, 0.5], ["S", "32e", 0.2596, 0.2596, 0.2596]], "relaxed_in": "r²SCAN0", "starting_structure": "a measured one from the Crystallography Open Database", "before_relaxation": {"space_group": "Fd-3m", "origin_choice": 2, "cell": {"a": 9.974}, "sites": [["Zn", "8a", 0.125, 0.125, 0.125], ["Cr", "16d", 0.5, 0.5, 0.5], ["S", "32e", 0.2596, 0.2596, 0.2596]]}}, "values": {"volume_Å3_per_atom": 17.88, "density_g_per_cm3": 3.95, "formation_energy_eV_per_atom": -1.21, "band_gap_eV": 2.72, "least_direct_gap_eV": 2.86, "magnetic_order": "ferromagnetic", "net_spin_moment_μB_per_formula_unit": 6.0, "largest_atomic_spin_moment_μB": 2.86}, "measured": ["Measured at an unlisted temperature: a = 9.974 Å (Wittlinger et al., Physics and Chemistry of Minerals, 1997; COD 9006521). The relaxed volume is 0.9% larger. In the measured cell, the relaxed fractional coordinates put every atom within 0.01 Å of its measured place."], "notes_on_the_results": {"notes": ["Relaxed ZnCr₂S₄: space group Fd-3m, 14 atoms in the primitive cell, 17.88 Å³ per atom, 3.95 g/cm³", "Neighbours: Zn has 4 S at 2.33 Å [ZnS₄ tetrahedron]. Cr has 6 S at 2.41 Å [CrS₆ octahedron, angles 85 to 95°]. S has 1 Zn at 2.33 Å and 3 Cr at 2.41 Å. The shortest Cr–Cr distance is 3.54 Å.", "Formation energy: −1.210 eV per atom, from hcp Zn (space group P6_3/mmc), antiferromagnetic bcc Cr (space group Im-3m) and orthorhombic S₈ (space group Fddd).", "Magnetism: ferromagnetic, with a net moment of 6.00 μB per formula unit (μ₀M = 0.559 T). The moments within atomic spheres, whose radii are about 0.4 of each atom's shortest bond and so grow with it, are Cr 2.86, S −0.08 μB. r²SCAN searched the magnetic orders from seven collinear starts, and its best with opposed spins was then relaxed in r²SCAN0 too. In r²SCAN0 that lies 9.8 meV per Cr above parallel spins. In r²SCAN itself, the best order with opposed spins lies 1.5 meV per Cr above parallel spins.", "r²SCAN had relaxed the crystal to 17.88 Å³ per atom.", "In our tests HSE06 gave gaps of over 1 eV to several magnetic chalcogenides of V to Ni that may really be metals. So this one's gap may be false too, and its energy and structure are less sure than usual.", "Band gap (r²SCAN0): 2.72 eV, from the top of the valence bands at Γ in the majority spin to the bottom of the conduction bands at Γ in the other. The least direct gap within one spin is 2.86 eV, at Γ. On this structure r²SCAN's gap is 0.93 eV, from a point near k = (0.42, 0.42, 0) to Γ, and its least direct gap within one spin is 1.07 eV. Here k is in the reciprocal axes of the conventional cell."], "on_the_method": {"caveats": ["In our tests HSE06 gave gaps of over 1 eV to several magnetic chalcogenides of V to Ni that may really be metals. So this one's gap may be false too, and its energy and structure are less sure than usual."]}}, "run_times": {"this_calculation": ["r²SCAN single point, 12 runs: from 6 s (14 atoms, 4×4×4 k-mesh, light settings) to 27 s (28 atoms, 32 k-points, spin-polarised, light settings) on 4 vCPUs, summing to 2.7 min.", "r²SCAN single point, 2 runs (28 atoms, spin-polarised): 10 s (72 k-points) and 20 s (108 k-points) on 16 vCPUs.", "r²SCAN relaxation (14 atoms, 4×4×4 k-mesh, spin-polarised, 5 steps): 16 s on 4 vCPUs (Intel Xeon).", "r²SCAN relaxation (28 atoms, 36 k-points, spin-polarised, 4 steps): 10 s on 16 vCPUs (AMD EPYC).", "r²SCAN0 single point, 2 runs (14 atoms, spin-polarised): 20 s (3×3×3 k-mesh) and 81 s (4×4×4 k-mesh) on 16 vCPUs (Intel Xeon).", "r²SCAN0 single point (28 atoms, 32 k-points, spin-polarised): 65 s on 32 vCPUs (Intel Xeon).", "PBEsol+U single point, 2 runs (spin-polarised): 7 s (14 atoms, 2×2×2 k-mesh) and 11 s (28 atoms, 4 k-points) on 4 vCPUs (Intel Xeon).", "r²SCAN0 single point (14 atoms, 4×4×4 k-mesh, spin-polarised): 95 s on 16 vCPUs (Intel Xeon).", "r²SCAN0 single point (28 atoms, 32 k-points, spin-polarised): 3.5 min on 32 vCPUs (AMD EPYC).", "r²SCAN0 relaxation (14 atoms, 4×4×4 k-mesh, spin-polarised, 2 steps): 44 s on 16 vCPUs (AMD EPYC).", "r²SCAN0 relaxation (28 atoms, 32 k-points, spin-polarised, 4 steps): 2.1 min on 32 vCPUs (AMD EPYC).", "r²SCAN single point with band energies (14 atoms, 6×6×6 k-mesh, bands at 30 k-points, spin-polarised): 9 s on 16 vCPUs (Intel Xeon).", "r²SCAN single point with band energies (14 atoms, 6×6×6 k-mesh, bands at 9 k-points, spin-polarised): 17 s on 4 vCPUs (Intel Xeon).", "r²SCAN0 single point with band energies (14 atoms, 3×3×3 k-mesh, bands at 1 k-point, spin-polarised): 27 s on 16 vCPUs (AMD EPYC).", "Together these used 5.2 vCPU-hours."]}}